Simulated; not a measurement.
{"subject": "Zn₂SnO₄ with Ta on 6.25% of the Zn sites (1.5×10²¹ cm⁻³)", "series": ["Dopants on 6.25% of the Zn sites of Zn₂SnO₄ (1.5×10²¹ cm⁻³)", "Ta on Zn in Zn₂SnO₄"], "host": {"name": "Zn₂SnO₄", "space_group": "P4_122", "conventional_vectors_ang": {"a": [6.133, 0.0, 0.0], "b": [0.0, 6.133, 0.0], "c": [0.0, 0.0, 8.615]}, "about": "Its lattice was relaxed beforehand in our DFT code, with r²SCAN. It's an inverse spinel with its octahedral Zn and Sn ordered.", "conduction_edge_at": "Γ", "valence_edge_at": "0.56 of the way from Γ to Z"}, "cell": {"about": "One neutral dopant in a periodic cell with the undoped lattice, so the dopants form an ordered array, all of them substitutional, with no pairs, clusters or compensating defects. It doesn't show whether so much can be dissolved, or how much of it would be active in a real sample. In particular, one neutral dopant can't form a negative DX centre by taking another's electron.", "formula": "Zn15Sn8O32Ta", "nearest_dopants_apart_ang": 8.7, "vectors_ang": [[6.133, 6.133, 0.0], [-6.133, 6.133, 0.0], [0.0, 6.133, 8.615]]}, "structure": {"method": "r²SCAN in VASP 6.6.1 (our patched build), on a k-mesh of 3×3×3, through Γ, with our own optimiser. PBEsol first relaxed 9 starts with no symmetry in a cell of 56 atoms: the dopant on each of the 2 distinct sites, and on the best one or two, with its neighbours moved out or in, with a bond broken in either of two ways, and shaken. r²SCAN then relaxed the lowest few there, each with the symmetry that it nearly had, and the best once more with no symmetry and a bond stretched. That search was repeated in a cell of 28 atoms, where free electrons cost more, and its best form, if new, was tried too. A form with less symmetry is taken only if it's lower by about 0.03 eV. In r²SCAN, a dopant whose valence differs from the replaced atom's began with a moment, and unless one is given lost it, or was lower without it. A hybrid's own relaxation, which wasn't run, might trap a carrier that this leaves free. On a k-mesh of 4×4×4, shifted off Γ, the best form's forces were large, so it was relaxed again there. The other forms' energies are from before that, on the first mesh.", "known_error": "The search can miss a lower form for a dopant with two or more spare electrons. ", "site": "Zn 4a, beside 6 O", "point_group": "1", "keeps_the_site's_symmetry": false, "dopant's_move_ang": 0.25, "bonds_ang": ["O 1.908", "O 2.064", "O 2.094", "O 2.096", "O 2.157", "O 2.321"], "moment_bohr_magnetons": 0.74, "the_replaced_atom's_bonds_ang": ["O 2.049", "O 2.049", "O 2.109", "O 2.109", "O 2.211", "O 2.211"], "atoms_near_the_dopant_ang": ["Ta 0.000 0.000 0.000", "O -0.639 -1.788 0.193", "O 0.236 0.274 -2.032", "O 0.190 0.267 2.068", "O -0.929 1.872 0.170", "O 1.797 -1.193 -0.029", "O 1.751 1.522 -0.051", "Sn -2.796 0.023 -0.041", "Zn -1.194 -1.323 2.240", "Zn 1.707 -1.322 -2.162", "Sn -1.236 1.808 2.199", "Sn 1.705 1.777 -2.128", "Sn 3.340 0.117 0.036", "O -2.660 0.290 2.174", "Zn -1.258 -3.028 -1.151", "Zn 1.718 -2.884 1.081", "Zn -1.401 0.257 -3.249", "O 0.355 -2.858 -2.249", "Zn -1.284 3.331 -1.085", "Zn 1.827 0.250 3.263", "O 0.219 -2.917 2.353", "O 3.151 0.258 -2.041", "O -3.080 0.236 -2.216", "Zn 1.730 3.235 1.106", "O 0.329 3.261 -2.215", "O 0.188 3.278 2.311", "O 3.452 0.280 2.100"], "other_forms": [{"energy_over_it_eV": 0.32, "site": "Zn 4a, beside 6 O", "point_group": "2", "keeps_the_site's_symmetry": true, "dopant's_move_ang": 0.01, "bonds_ang": ["O 2.012", "O 2.012", "O 2.019", "O 2.019", "O 2.141", "O 2.141"], "moment_bohr_magnetons": 0.93}]}, "lattice_strain": {"method": "r²SCAN in VASP 6.6.1 (our patched build): the doped cell's stress, less the undoped cell's and corrected for the plane waves' cutoff and the forces left on its atoms, over the host's stiffness. This is the strain that would free the cell, to first order, averaged over the dopant's orientations. It includes the free carriers' own effect. The bands below are at the undoped lattice, and the gap's further change is the undoped host's under this strain, in r²SCAN.", "known_error": "Against measured lattices, for 17 dopants in Si, Ge, diamond, GaAs, GaSb and two oxides, the median error in the strain over the dopants' density was 0.25 Å³, or 9%, with every sign right, which passed our check. In those oxides, Nb's in SrTiO₃ was 1% too large, and Sn's in In₂O₃ 37% too small. It has no layered host. ", "mean_linear_strain_percent": 0.558, "by_axis_percent": {"across c": 0.216, "along c": 1.242}, "linear_strain_over_the_dopants'_density_ang3": 3.62, "gap's_further_change_eV": -0.091}, "bands": {"method": "Each method is a self-consistent run in VASP 6.6.1 (our patched build) on the structure above, with a Gaussian smearing of 0.08 eV and no spin–orbit coupling. Our own script unfolds its orbitals by projecting them on the host's Bloch states. A doped cell's band edge is where most of the weight of the host's edge state has gone, so the dopant's own states may lie in the gap beyond it. Where the dopant splits degenerate states, an edge or valley is the mean of those that fold onto one k-point of the cell. Changes are from the same cell with no dopant, and an edge's own shift is against the mean potential at the cores of the host's atoms beyond the dopant's neighbours. A share on an atom is that of the weight within all the atoms' spheres. Carriers count as free where over half of their orbital (or 35%, if that gives a whole number of them) lies on the host's few states nearest the edge, or nearly all on its nearest dozen, and the edge itself holds some. Two filled orbitals that share one such state evenly count as one. The plane waves reach 430 eV, with the PAW files O_GW, Sn_d, Ta_pv and Zn_GW. Levels are from the doped cell's valence edge, and their ranges are over the k-points that were run. The dopant's own are the states with over a quarter of their weight on it, within the energies that were looked at. For these levels, an edge that isn't well defined is taken as the undoped cell's, aligned by the potential at the cores, or, in a cell with no free carriers or partly filled band, as its lowest empty level, if that is higher.", "known_error": "Which of a dopant's carriers are bound, and its own levels, weren't checked against measurements, and one dopant in a cell can't be a mixture of charge states. Mo on 6.25% of In₂O₃'s In sites has no free electrons here in HSE06, though measured Mo-doped films have 2 to 5×10²⁰ cm⁻³. In our tests on F in ZnO and Al in Si, a cutoff of 620 eV with finer grids moved the meta-GGAs' change of gap, Fermi level and mass by at most 1%. For Al in 54 atoms of Si, a finer k-mesh moved HSE06's by 3%, 1% and under 1%. The array's shape matters. For 147 dopants in two shapes of cell, scaled to one concentration, r²SCAN's change of gap differed by a median of 0.012 eV (28% of it), and for one in ten by over 0.04 eV, or more than its own size. ", "HSE06, a screened hybrid": {"k_mesh": "2×2×2, shifted off Γ", "spin": "It was started with a moment, and the array's moments are all parallel. An edge's level is the two spins' mean.", "outcome": "It gives no free carriers.", "moment_bohr_magnetons": {"cell": 1.0, "in_the_dopant's_sphere": 0.7, "in_its_neighbours'": 0.05}, "undoped_gap_eV": 3.226, "conduction_edge": {"note": "It isn't well defined, since the dopant spreads its weight over levels that lie well apart.", "split_in_the_majority_spin_between": [{"shift_eV": -1.278, "weight_percent": 39}, {"shift_eV": 0.585, "weight_percent": 54}]}, "valence_edge": {"shift_eV": -0.09, "weight_kept_percent": 82, "on_the_dopant_percent": 0.3, "split_in_the_majority_spin_between": [{"shift_eV": -0.101, "weight_percent": 17}, {"shift_eV": -0.027, "weight_percent": 45}], "minority_spin_over_majority_eV": 0.009}, "gap_between_the_cell's_filled_and_empty_bands_at_the_k_points_run_eV": 0.234, "conduction_band_at_the_level_that_one_electron_for_each_dopant_would_reach": {"slope_over_the_undoped_band's": 0.93, "with_only_the_seven_nearest_put_down_to_the_array": 0.91, "with_the_array's_own_slowing": 0.77, "weight_kept_percent": 79, "on_the_dopant_percent": 2.7, "mostly_in_its_shell": "d", "on_the_replaced_atom_when_undoped_percent": 1.1}, "impurity_bands_in_the_gap": [{"spin": "majority", "range_at_its_few_k_points_eV": [0.02, 0.22], "on_the_dopant_percent": 1, "on_its_neighbours_percent": 10, "can_hold_electrons": 2}, {"spin": "minority", "range_at_its_few_k_points_eV": [0.03, 0.23], "on_the_dopant_percent": 1, "on_its_neighbours_percent": 11, "can_hold_electrons": 2}, {"spin": "majority", "range_at_its_few_k_points_eV": [2.04, 2.44], "on_the_dopant_percent": 8, "on_its_neighbours_percent": 30, "can_hold_electrons": 1}, {"spin": "minority", "range_at_its_few_k_points_eV": [2.13, 2.56], "on_the_dopant_percent": 6, "on_its_neighbours_percent": 28, "can_hold_electrons": 1}, {"spin": "majority", "range_at_its_few_k_points_eV": [3.64, 3.67], "on_the_dopant_percent": 74, "on_its_neighbours_percent": 14, "can_hold_electrons": 1}], "dopant's_own_levels": [{"shell": "d", "lies": "in the gap", "spin": "majority", "mean_eV": 3.66, "range_eV": [3.65, 3.67], "filled_percent": 100, "on_the_dopant_percent": 74}, {"shell": "d", "lies": "in the conduction band", "spin": "majority", "mean_eV": 6.47, "range_eV": [6.34, 6.66], "filled_percent": 0, "on_the_dopant_percent": 42}, {"shell": "d", "lies": "in the conduction band", "spin": "minority", "mean_eV": 6.53, "range_eV": [6.09, 7.1], "filled_percent": 0, "on_the_dopant_percent": 41}], "energies_looked_at_eV": [-0.9, 7.4], "notes": ["Its k-mesh is too coarse to give a wide band's mean level or filling, and may part one such band into several entries."]}, "r²SCAN, a meta-GGA": {"k_mesh": "4×4×4, shifted off Γ", "spin": "It was started with a moment, and the array's moments are all parallel. An edge's level is the two spins' mean.", "outcome": "The dopant mixes so strongly with the host's conduction band that its electrons are neither clearly free nor clearly bound, so they are given no number, Fermi level or mass.", "moment_bohr_magnetons": {"cell": 0.74, "in_the_dopant's_sphere": 0.5, "in_its_neighbours'": 0.04}, "undoped_gap_eV": 2.006, "conduction_edge": {"note": "It isn't well defined, since the dopant spreads its weight over levels that lie well apart.", "split_in_the_majority_spin_between": [{"shift_eV": -0.772, "weight_percent": 50}, {"shift_eV": 0.623, "weight_percent": 45}]}, "valence_edge": {"shift_eV": -0.102, "weight_kept_percent": 82, "on_the_dopant_percent": 0.2, "split_in_the_majority_spin_between": [{"shift_eV": -0.37, "weight_percent": 9}, {"shift_eV": -0.117, "weight_percent": 16}, {"shift_eV": -0.068, "weight_percent": 14}, {"shift_eV": 0.0, "weight_percent": 32}], "minority_spin_over_majority_eV": 0.005}, "impurity_bands_in_the_gap": [{"spin": "majority", "mean_eV": 0.15, "range_eV": [0.1, 0.2], "filled_percent": 100, "on_the_dopant_percent": 1, "on_its_neighbours_percent": 7, "can_hold_electrons": 1}, {"spin": "minority", "mean_eV": 0.15, "range_eV": [0.1, 0.2], "filled_percent": 100, "on_the_dopant_percent": 1, "on_its_neighbours_percent": 7, "can_hold_electrons": 1}, {"spin": "majority", "mean_eV": 1.71, "range_eV": [1.34, 1.81], "filled_percent": 100, "on_the_dopant_percent": 8, "on_its_neighbours_percent": 32, "can_hold_electrons": 1}, {"spin": "minority", "mean_eV": 1.79, "range_eV": [1.39, 1.89], "filled_percent": 100, "on_the_dopant_percent": 6, "on_its_neighbours_percent": 30, "can_hold_electrons": 1}], "dopant's_own_levels": [{"shell": "d", "lies": "in the conduction band", "spin": "majority", "mean_eV": 3.12, "range_eV": [3.07, 3.22], "filled_percent": 72, "on_the_dopant_percent": 68}, {"shell": "d", "lies": "in the conduction band", "spin": "minority", "mean_eV": 4.73, "range_eV": [4.25, 5.51], "filled_percent": 0, "on_the_dopant_percent": 52}, {"shell": "d", "lies": "in the conduction band", "spin": "majority", "mean_eV": 4.79, "range_eV": [4.33, 5.43], "filled_percent": 0, "on_the_dopant_percent": 48}], "energies_looked_at_eV": [-1.0, 5.6]}, "TASK, a meta-GGA made for band gaps": {"k_mesh": "4×4×4, shifted off Γ", "spin": "It was started with a moment, and the array's moments are all parallel. An edge's level is the two spins' mean.", "outcome": "The dopant mixes so strongly with the host's conduction band that its electrons are neither clearly free nor clearly bound, so they are given no number, Fermi level or mass.", "moment_bohr_magnetons": {"cell": 0.98, "in_the_dopant's_sphere": 0.73, "in_its_neighbours'": 0.0}, "undoped_gap_eV": 2.892, "conduction_edge": {"note": "It isn't well defined, since the dopant spreads its weight over levels that lie well apart.", "split_in_the_majority_spin_between": [{"shift_eV": -1.285, "weight_percent": 33}, {"shift_eV": 0.404, "weight_percent": 28}, {"shift_eV": 0.505, "weight_percent": 34}]}, "valence_edge": {"shift_eV": -0.104, "weight_kept_percent": 83, "on_the_dopant_percent": 0.2, "split_in_the_majority_spin_between": [{"shift_eV": -0.344, "weight_percent": 13}, {"shift_eV": -0.047, "weight_percent": 62}], "minority_spin_over_majority_eV": 0.006}, "gap_between_the_cell's_filled_and_empty_bands_at_the_k_points_run_eV": 0.045, "conduction_band_at_the_level_that_one_electron_for_each_dopant_would_reach": {"slope_over_the_undoped_band's": 0.94, "with_only_the_seven_nearest_put_down_to_the_array": 0.92, "with_the_array's_own_slowing": 0.79, "weight_kept_percent": 80, "on_the_dopant_percent": 3.1, "mostly_in_its_shell": "d", "on_the_replaced_atom_when_undoped_percent": 0.9}, "impurity_bands_in_the_gap": [{"spin": "majority", "mean_eV": 1.96, "range_eV": [1.71, 2.03], "filled_percent": 100, "on_the_dopant_percent": 8, "on_its_neighbours_percent": 34, "can_hold_electrons": 1}, {"spin": "minority", "mean_eV": 2.09, "range_eV": [1.82, 2.17], "filled_percent": 100, "on_the_dopant_percent": 6, "on_its_neighbours_percent": 30, "can_hold_electrons": 1}], "dopant's_own_levels": [{"shell": "d", "lies": "in the conduction band", "spin": "majority", "mean_eV": 3.44, "range_eV": [3.42, 3.46], "filled_percent": 97, "on_the_dopant_percent": 74}, {"shell": "d", "lies": "in the conduction band", "spin": "majority", "mean_eV": 5.53, "range_eV": [5.07, 6.13], "filled_percent": 0, "on_the_dopant_percent": 46}, {"shell": "d", "lies": "in the conduction band", "spin": "minority", "mean_eV": 5.95, "range_eV": [5.44, 6.7], "filled_percent": 0, "on_the_dopant_percent": 43}], "energies_looked_at_eV": [-0.9, 6.5]}, "LAK, a meta-GGA made for gaps and bonding": {"k_mesh": "4×4×4, shifted off Γ", "spin": "It was started with a moment, and the array's moments are all parallel. An edge's level is the two spins' mean.", "outcome": "The dopant mixes so strongly with the host's conduction band that its electrons are neither clearly free nor clearly bound, so they are given no number, Fermi level or mass.", "moment_bohr_magnetons": {"cell": 0.91, "in_the_dopant's_sphere": 0.63, "in_its_neighbours'": 0.06}, "undoped_gap_eV": 2.263, "conduction_edge": {"note": "It isn't well defined, since the dopant spreads its weight over levels that lie well apart.", "split_in_the_majority_spin_between": [{"shift_eV": -0.831, "weight_percent": 47}, {"shift_eV": 0.601, "weight_percent": 42}]}, "valence_edge": {"shift_eV": -0.096, "weight_kept_percent": 83, "on_the_dopant_percent": 0.2, "split_in_the_majority_spin_between": [{"shift_eV": -0.356, "weight_percent": 9}, {"shift_eV": -0.105, "weight_percent": 16}, {"shift_eV": -0.054, "weight_percent": 11}, {"shift_eV": -0.007, "weight_percent": 36}], "minority_spin_over_majority_eV": 0.007}, "impurity_bands_in_the_gap": [{"spin": "majority", "mean_eV": 1.88, "range_eV": [1.53, 1.97], "filled_percent": 100, "on_the_dopant_percent": 9, "on_its_neighbours_percent": 33, "can_hold_electrons": 1}, {"spin": "minority", "mean_eV": 1.97, "range_eV": [1.6, 2.07], "filled_percent": 100, "on_the_dopant_percent": 6, "on_its_neighbours_percent": 30, "can_hold_electrons": 1}], "dopant's_own_levels": [{"shell": "d", "lies": "in the conduction band", "spin": "majority", "mean_eV": 3.12, "range_eV": [3.0, 3.14], "filled_percent": 91, "on_the_dopant_percent": 71}, {"shell": "d", "lies": "in the conduction band", "spin": "majority", "mean_eV": 5.21, "range_eV": [4.95, 5.78], "filled_percent": 0, "on_the_dopant_percent": 50}, {"shell": "d", "lies": "in the conduction band", "spin": "minority", "mean_eV": 5.36, "range_eV": [4.95, 5.9], "filled_percent": 0, "on_the_dopant_percent": 48}], "energies_looked_at_eV": [-0.9, 5.9]}}, "run_times": ["PBEsol relaxation of a doped cell in VASP, 18 runs (28 to 56 atoms): 115 to 1,982 s each on 8 vCPUs (AMD EPYC, Intel Xeon).", "r²SCAN relaxation of a doped cell in VASP, 8 runs (28 to 56 atoms): 1,522 to 8,470 s each on 32 vCPUs (AMD EPYC, Intel Xeon).", "r²SCAN relaxation of a doped cell in VASP, 3 runs (28 atoms): 852 to 3,564 s each on 16 vCPUs (AMD EPYC).", "r²SCAN stress of the doped cell in VASP, 2 runs (56 atoms): 3,002 to 3,736 s each on 32 vCPUs (Intel Xeon).", "r²SCAN stress of the undoped cell in VASP (56 atoms): 788 s on 32 vCPUs (AMD EPYC).", "r²SCAN bands of the doped cell in VASP (56 atoms): 2,457 s on 32 vCPUs (AMD EPYC).", "r²SCAN bands of the undoped cell in VASP (56 atoms): 508 s on 32 vCPUs (AMD EPYC).", "TASK bands of the doped cell in VASP (56 atoms): 4,098 s on 32 vCPUs (AMD EPYC).", "TASK bands of the undoped cell in VASP (56 atoms): 487 s on 32 vCPUs (AMD EPYC).", "LAK bands of the doped cell in VASP (56 atoms): 2,528 s on 32 vCPUs (Intel Xeon).", "LAK bands of the undoped cell in VASP (56 atoms): 377 s on 32 vCPUs (AMD EPYC).", "HSE06 bands of the doped cell in VASP (56 atoms): 8,736 s on 32 vCPUs (AMD EPYC).", "HSE06 bands of the undoped cell in VASP (56 atoms): 4,533 s on 32 vCPUs (AMD EPYC)."]}